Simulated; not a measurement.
{"material": "Cd(0001) on Sr-ended SrVO₃(001) (cubic perovskite structure)", "family": "metal films on metallic oxides", "design": {"metal": "Cd(0001)", "substrate": "SrVO3(001):Sr"}, "interface": "Cd(0001) on Sr-ended SrVO₃(001) (cubic perovskite structure)", "metal_structure": "hcp", "model": "A clean film on a clean face, at 0 K. It is strained to a common cell with at least six of its atoms to a layer, and never to a smaller one or a multiple of that, even where the two lattices match, so it usually meets the face at many different sites. The work of adhesion is the work to part them, or twice the metal's surface energy if that is less. The contact angle follows from it by the Young–Dupré equation.", "method": "r²SCAN+rVV10 with PAW, in the DFT code. The learned potential PET-MAD searched for the face's reconstruction and the film's placing, and DFT relaxed the lowest that it found, with the ceramic's lower half held and the film's outer layers rigid. There is no dipole correction. Each material's crystal, the ceramic's surface energy and the metal's were calculated once beforehand, and aren't among this design's timed runs. The crystals are from the DFT code, and a surface energy whose method isn't given above is from the DFT code.", "check_against_measurements": {"summary": "No measurement of wetting was found for these crystals, so the values are unchecked. On insulating oxides and halides, the same method's changes were 0.73 J/m² off, against 0.84 for predicting none.", "properties": {}}, "known_limit": "There is no Hubbard U, and no spin unless the metal is a magnet, so the oxide's metal ions at the cut face may be poorly described.", "warnings": ["This face's ending names its highest atoms, or an ionic crystal's highest cation, which needn't make up its whole outer plane."], "caution": "Some of these results are doubtful; see the notes after them.", "work_of_adhesion_J_per_m2": null, "work_to_part_J_per_m2": 0.72, "work_to_part_before_sides_relax_J_per_m2": 0.86, "work_to_part_by_PET_MAD_J_per_m2": 0.43, "given_back_as_sides_relax_J_per_m2": {"film": 0.06, "ceramic": 0.09}, "contact_angle_degrees": null, "metal_surface_energy_J_per_m2": 0.46, "ceramic_surface_energy_mean_of_both_faces_J_per_m2": 1.51, "first_layer_above_highest_ceramic_atom_angstrom": 3.13, "first_layer_to_nearest_ceramic_atom": {"Cd–Sr": {"least_angstrom": 3.45, "mean_angstrom": 3.61, "film_atoms": 9, "film_atoms_near_the_least": 9, "near_means_within_angstrom": 0.35}, "Cd–O": {"least_angstrom": 2.58, "mean_angstrom": 3.53, "film_atoms": 9, "film_atoms_near_the_least": 1, "near_means_within_angstrom": 0.35}, "Cd–V": {"least_angstrom": 4.49, "mean_angstrom": 5.26, "film_atoms": 9, "film_atoms_near_the_least": 1, "near_means_within_angstrom": 0.35}}, "in_the_top_angstrom_of_a_cell_of_the_bare_face": "1 O and 1 Sr", "area_angstrom2": 72.9, "film_principal_strains": [0.05, 0.0103], "angle_as_laid_between_film_shortest_in_plane_bond_and_face_shortest_repeat_degrees": 15.9, "k_mesh": [5, 2, 1], "crystals": ["SrVO₃ is indexed in Pm-3m, with a = 3.818 Å, as DFT relaxed it. It started from the Crystallography Open Database's entry 1512117, which PET-MAD relaxed first."], "structure_relaxed_by_PET_MAD": {"cell_angstrom": [[3.818, 3.818, 0.0], [-11.453, 7.636, 0.0], [0.0, 0.0, 31.964]], "elements": ["Sr", "Sr", "Sr", "Sr", "Sr", "O", "O", "O", "O", "O", "V", "V", "V", "V", "V", "O", "O", "O", "O", "O", "O", "O", "O", "O", "O", "Sr", "Sr", "Sr", "Sr", "Sr", "O", "O", "O", "O", "O", "V", "V", "V", "V", "V", "O", "O", "O", "O", "O", "O", "O", "O", "O", "O", "Sr", "Sr", "Sr", "Sr", "Sr", "O", "O", "O", "O", "O", "V", "V", "V", "V", "V", "O", "O", "O", "O", "O", "O", "O", "O", "O", "O", "Cd", "Cd", "Cd", "Cd", "Cd", "Cd", "Cd", "Cd", "Cd", "Cd", "Cd", "Cd", "Cd", "Cd", "Cd", "Cd", "Cd", "Cd", "Cd", "Cd", "Cd", "Cd", "Cd", "Cd", "Cd", "Cd", "Cd", "Cd", "Cd", "Cd", "Cd", "Cd", "Cd", "Cd", "Cd", "Cd"], "positions_angstrom": [[-7.638, 7.64, 14.98], [-3.818, 3.819, 14.963], [-3.808, 7.626, 15.009], [-7.646, 11.466, 15.005], [-0.002, 3.82, 14.965], [-5.726, 5.724, 15.01], [-1.914, 1.917, 15.035], [-1.903, 5.724, 15.038], [-5.727, 9.55, 15.056], [-9.548, 9.547, 15.009], [-5.731, 5.732, 13.183], [-1.91, 1.911, 13.163], [-1.911, 5.73, 13.163], [-5.728, 9.547, 13.172], [-9.544, 9.545, 13.182], [-7.638, 5.728, 13.151], [-0.0, 5.728, 13.142], [-3.815, 5.729, 13.146], [-7.633, 9.547, 13.151], [-0.003, 1.909, 13.143], [-5.727, 7.64, 13.153], [-1.909, 3.82, 13.141], [-5.729, 3.816, 13.144], [-9.545, 7.635, 13.149], [1.909, 3.822, 13.144], [-7.637, 7.636, 11.203], [-3.822, 3.822, 11.199], [-3.82, 7.638, 11.205], [-0.0, -0.001, 11.205], [0.002, 3.815, 11.199], [-5.728, 5.729, 11.235], [-1.909, 1.909, 11.235], [-1.91, 5.727, 11.235], [-5.727, 9.544, 11.24], [1.911, 1.909, 11.234], [-5.727, 5.727, 9.314], [-1.909, 1.909, 9.314], [-1.909, 5.727, 9.314], [-5.727, 9.545, 9.314], [1.909, 1.909, 9.314], [-7.636, 5.727, 9.314], [0.0, 5.727, 9.314], [-3.818, 5.727, 9.314], [-7.636, 9.545, 9.314], [0.0, 1.909, 9.314], [-5.727, 7.636, 9.314], [-1.909, 3.818, 9.314], [-5.727, 3.818, 9.314], [-9.545, 7.636, 9.314], [1.909, 3.818, 9.314], [-7.633, 7.635, 7.322], [-3.815, 3.817, 7.322], [-3.815, 7.635, 7.322], [-11.451, 7.635, 7.322], [0.003, 3.817, 7.322], [-5.725, 5.724, 7.396], [-1.907, 1.906, 7.396], [-1.907, 5.724, 7.396], [-5.725, 9.542, 7.396], [-9.543, 9.542, 7.396], [-5.725, 5.73, 5.61], [-1.907, 1.912, 5.61], [-1.907, 5.73, 5.61], [-5.725, 9.548, 5.61], [1.911, 1.912, 5.61], [-7.63, 5.73, 5.5], [0.006, 5.73, 5.5], [-3.812, 5.73, 5.5], [-7.63, 9.548, 5.5], [0.006, 1.912, 5.5], [-5.715, 7.629, 5.5], [-1.897, 3.811, 5.5], [-5.715, 3.811, 5.5], [-9.533, 7.629, 5.5], [1.92, 3.811, 5.5], [-7.805, 11.646, 18.53], [-4.893, 12.558, 18.34], [-9.875, 13.684, 17.815], [-7.091, 14.711, 18.47], [-12.051, 15.858, 18.454], [-9.25, 16.879, 17.793], [-14.202, 18.043, 18.35], [-15.107, 15.124, 18.534], [-17.179, 17.204, 17.781], [-8.323, 13.383, 21.025], [-5.332, 14.22, 21.034], [-10.37, 15.484, 20.952], [-7.454, 16.385, 20.966], [-12.534, 17.604, 21.038], [-13.368, 14.616, 21.023], [-14.641, 19.751, 20.991], [-15.523, 16.791, 21.026], [-6.145, 11.233, 21.026], [-7.833, 11.712, 23.679], [-4.864, 12.56, 23.679], [-9.954, 13.833, 23.679], [-6.985, 14.681, 23.679], [-12.075, 15.954, 23.679], [-9.106, 16.802, 23.679], [-14.196, 18.075, 23.679], [-15.045, 15.105, 23.679], [-17.166, 17.226, 23.679], [-8.258, 13.408, 26.464], [-5.288, 14.257, 26.464], [-10.378, 15.53, 26.464], [-7.409, 16.378, 26.464], [-12.5, 17.65, 26.464], [-13.348, 14.681, 26.464], [-14.62, 19.772, 26.464], [-15.469, 16.802, 26.464], [-6.136, 11.288, 26.464]]}, "structure_relaxed_by_DFT": {"cell_angstrom": [[3.818, 3.818, 0.0], [-11.453, 7.636, 0.0], [0.0, 0.0, 31.964]], "elements": ["Sr", "Sr", "Sr", "Sr", "Sr", "O", "O", "O", "O", "O", "V", "V", "V", "V", "V", "O", "O", "O", "O", "O", "O", "O", "O", "O", "O", "Sr", "Sr", "Sr", "Sr", "Sr", "O", "O", "O", "O", "O", "V", "V", "V", "V", "V", "O", "O", "O", "O", "O", "O", "O", "O", "O", "O", "Sr", "Sr", "Sr", "Sr", "Sr", "O", "O", "O", "O", "O", "V", "V", "V", "V", "V", "O", "O", "O", "O", "O", "O", "O", "O", "O", "O", "Cd", "Cd", "Cd", "Cd", "Cd", "Cd", "Cd", "Cd", "Cd", "Cd", "Cd", "Cd", "Cd", "Cd", "Cd", "Cd", "Cd", "Cd", "Cd", "Cd", "Cd", "Cd", "Cd", "Cd", "Cd", "Cd", "Cd", "Cd", "Cd", "Cd", "Cd", "Cd", "Cd", "Cd", "Cd", "Cd"], "positions_angstrom": [[-7.633, 7.639, 14.935], [-3.817, 3.82, 14.945], [-3.813, 7.633, 14.961], [-7.639, 11.459, 14.959], [0.002, 3.817, 14.945], [-5.723, 5.724, 14.985], [-1.916, 1.917, 14.996], [-1.9, 5.719, 14.999], [-5.726, 9.548, 15.055], [-9.548, 9.549, 14.985], [-5.726, 5.728, 13.165], [-1.909, 1.911, 13.154], [-1.907, 5.727, 13.153], [-5.725, 9.546, 13.141], [-9.543, 9.546, 13.164], [-7.638, 5.728, 13.135], [0.0, 5.728, 13.121], [-3.816, 5.728, 13.127], [-7.631, 9.546, 13.135], [-0.0, 1.909, 13.125], [-5.725, 7.641, 13.136], [-1.908, 3.819, 13.121], [-5.726, 3.817, 13.126], [-9.543, 7.633, 13.134], [1.91, 3.82, 13.125], [-7.635, 7.636, 11.194], [-3.819, 3.82, 11.195], [-3.814, 7.633, 11.198], [-0.003, 0.004, 11.197], [0.002, 3.817, 11.195], [-5.729, 5.73, 11.225], [-1.908, 1.909, 11.226], [-1.91, 5.728, 11.226], [-5.726, 9.545, 11.236], [1.912, 1.907, 11.225], [-5.727, 5.727, 9.314], [-1.909, 1.909, 9.314], [-1.909, 5.727, 9.314], [-5.727, 9.545, 9.314], [1.909, 1.909, 9.314], [-7.636, 5.727, 9.314], [0.0, 5.727, 9.314], [-3.818, 5.727, 9.314], [-7.636, 9.545, 9.314], [0.0, 1.909, 9.314], [-5.727, 7.636, 9.314], [-1.909, 3.818, 9.314], [-5.727, 3.818, 9.314], [-9.545, 7.636, 9.314], [1.909, 3.818, 9.314], [-7.633, 7.635, 7.322], [-3.815, 3.817, 7.322], [-3.815, 7.635, 7.322], [-11.451, 7.635, 7.322], [0.003, 3.817, 7.322], [-5.725, 5.724, 7.396], [-1.907, 1.906, 7.396], [-1.907, 5.724, 7.396], [-5.725, 9.542, 7.396], [-9.543, 9.542, 7.396], [-5.725, 5.73, 5.61], [-1.907, 1.912, 5.61], [-1.907, 5.73, 5.61], [-5.725, 9.548, 5.61], [1.911, 1.912, 5.61], [-7.63, 5.73, 5.5], [0.006, 5.73, 5.5], [-3.812, 5.73, 5.5], [-7.63, 9.548, 5.5], [0.006, 1.912, 5.5], [-5.715, 7.629, 5.5], [-1.897, 3.811, 5.5], [-5.715, 3.811, 5.5], [-9.533, 7.629, 5.5], [1.92, 3.811, 5.5], [-7.803, 11.665, 18.405], [-4.867, 12.555, 18.241], [-9.891, 13.812, 18.021], [-7.001, 14.704, 18.366], [-12.057, 15.935, 18.362], [-9.134, 16.864, 17.986], [-14.202, 18.076, 18.256], [-15.09, 15.133, 18.407], [-17.157, 17.228, 17.636], [-8.311, 13.374, 20.906], [-5.32, 14.198, 20.919], [-10.392, 15.479, 20.877], [-7.455, 16.362, 20.873], [-12.549, 17.611, 20.92], [-13.378, 14.618, 20.904], [-14.648, 19.741, 20.86], [-15.53, 16.786, 20.899], [-6.151, 11.22, 20.9], [-7.854, 11.693, 23.533], [-4.884, 12.541, 23.533], [-9.974, 13.814, 23.533], [-7.005, 14.662, 23.533], [-12.096, 15.935, 23.533], [-9.126, 16.783, 23.533], [-14.216, 18.056, 23.533], [-15.065, 15.087, 23.533], [-17.186, 17.208, 23.533], [-8.278, 13.39, 26.318], [-5.308, 14.238, 26.318], [-10.399, 15.511, 26.318], [-7.429, 16.359, 26.318], [-12.52, 17.632, 26.318], [-13.368, 14.662, 26.318], [-14.641, 19.753, 26.318], [-15.489, 16.783, 26.318], [-6.157, 11.269, 26.318]]}, "notes_on_the_results": {"warnings": ["To fit the cell, the film's area is changed by over 5%, and the work to part is that strained film's."], "why_null": "Values of work_of_adhesion_J_per_m2 and contact_angle_degrees that aren't known to be sound are left out."}, "run_times": ["search of a film's placings with PET-MAD (111 atoms): 96 s on 16 vCPUs (AMD EPYC).", "r²SCAN+rVV10 relaxation of a slab, 5 runs (36 to 111 atoms): 72 to 370 s each on 16 vCPUs (AMD EPYC, Intel Xeon).", "r²SCAN+rVV10 relaxation of a joined cell (111 atoms): 281 s on 16 vCPUs (AMD EPYC).", "r²SCAN+rVV10 relaxation of a bare slab, 2 runs (75 atoms): 100 to 260 s each on 16 vCPUs (AMD EPYC, Intel Xeon).", "r²SCAN+rVV10 relaxation of a bare film in the DFT code, 2 runs (36 atoms): 74 to 202 s each on 16 vCPUs (AMD EPYC)."]}